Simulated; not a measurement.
{"defect": "interstitial N", "place": "1.2 Å from the electrode's outer plane at interface 1", "stack": "monoclinic HfO₂(010) between Pt(111) electrodes", "series": ["Interstitial N, in a stack of monoclinic HfO₂(010) between Pt(111) electrodes, by its depth", "Interstitials at interface 1, in a stack of monoclinic HfO₂(010) between Pt(111) electrodes, by the element", "Interstitial N at the interface, for monoclinic HfO₂ between electrodes, by the electrode"], "model": "The clean cell has 248 atoms and an area of 107 Å², with sides of 11.0 and 10.2 Å. It repeats the electrode and the oxide with no vacuum, so it's a shorted capacitor with two interfaces, whose outer planes of metal are 21.2 Å apart. The electrode is 5 atomic planes of fcc Pt(111). It's strained by +2.0% and −2.7% in the plane, to fit the oxide, which has r²SCAN's lattice. The oxide has its exact formula, with no further oxygen for the electrode. From interface 1 to 2, its planes of 8 cations have 8, 16, 16, 16, 16, 16, 16 and 8 O atoms before, between and after them. The learned potential PET-MAD annealed its faces from 2200 K, with springs that kept the electrode whole and the layers from mixing. r²SCAN took the lowest of 3 such stacks, tried 28 local disturbances on it (none of the last round lowered it by over 0.06 eV), and relaxed its atoms and period. It is one model, and a real interface has many structures.", "method": "Plane-wave PAW DFT, with waves that fade out about a cutoff of 510 eV and end at 561, a shifted 2×2×1 k-mesh and 0.2 eV of Gaussian smearing, extrapolated to none. The meta-GGA r²SCAN relaxed all the atoms. The screened hybrid HSE06, the meta-GGA LAK and the GGA PBEsol are single points on its structures. Each functional's last run had a search for lower electronic states, and a free spin unless a note says otherwise. A hybrid gives the oxide the widest gap of these, and is the least suited to the metal. The learned potential PET-MAD tried it in 14 voids of this region, and relaxed 25 more starts around the best. r²SCAN relaxed 3 of the resulting forms. Before r²SCAN's lowest form was chosen, another learned potential relaxed 64 distortions of the best so far, and r²SCAN relaxed 1 of the new forms that it gave. The lattice is the clean stack's. Every formation energy includes r²SCAN's step to a 4×4×1 mesh, which is +0.03 eV. The oxide's band edges are its bulk's in the same functional, lined up by the potential at its inner atoms. The cell is neutral, so any charge on the defect comes from the electrodes, whose Fermi level sets it. Every value is for this cell's 9.4 × 10¹³ defects per cm², with no correction to a lone defect. Inside the oxide that density favours smaller charges, lowers a positive defect's levels and raises a negative one's. No value has vibrations or temperature.", "known_errors": "Against 10 measured barriers for electrons, in stacks with stoichiometric interfaces, HSE06 was 1.34 eV off on average (42% of their size), mostly too low. That failed our check, as it did no better between like cases than predicting no change. Against 8 measured barriers for electrons, in stacks with oxidised interfaces, HSE06 was 0.80 eV off on average (25% of their size), mostly too low. That failed our check, as it did no better between like cases than predicting no change. A defect's shift of the barrier had the measured sign in 9 of 9 cases in HSE06, as a median over sites, though 7 of those medians were under 0.1 eV. No formation energy or size of a shift was checked. Where this model's barriers differ from a real gate's, a defect inside the oxide can take another charge there, and its energy differs by about its charge times that. In r²SCAN, doubling the cell's area (at one k-point) lowered the formation energies of charged defects inside the oxide by 0.07 to 0.21 eV in HfO₂ (four cases, averaging 3.5% of their mean size) and by 0.4 to 0.5 eV in SiO₂ (three, 23%). It moved two in amorphous Al₂O₃ by −0.1 and +0.7 eV, the second of which had rebuilt the small cell's glass, and two at an interface by up to 0.06 eV. A harder search, from other random starts, agreed within 0.02 eV in 22 of 23 sampled cases, and lowered one O vacancy in a glass by 1.4 eV (23%). Both used only PET-MAD. Further starts from another learned potential lowered 5 of 50 cases by over 0.1 eV, by a median of 0.4 eV (19%) and up to 4.8, and the method says whether this case had those. No search annealed, so a lower form can still be missed, above all in a glass.", "notes": ["The defect's forces on r²SCAN's structure reach 0.7 eV/Å in HSE06, so a relaxation of its own would lower that energy.", "With a free spin HSE06 makes a false magnet of this electrode (0.34 μB on its average atom), so its values here have no spin.", "With a free spin LAK makes a false magnet of this electrode (0.29 μB on its average atom), so its values here have no spin."], "conventions": "A formation energy exchanges atoms with N₂ molecules. Edges and peaks count from the Fermi level, and the near atoms' places from the defect, with z rising through the oxide from interface 1 to 2. The barrier runs from the Fermi level to the oxide's conduction edge. The bands' shift fades towards a far electrode because the two are shorted. The barrier's shift follows that of the bands back to the nearer interface, and a positive one raises the electrode's effective work function. A peak is one in the density of Kohn–Sham states on the oxide's atoms near the defect, between −5 and +2.8 eV, and isn't a charge transition level. An orbital of both spins that lay wholly on those atoms would count as two states.", "formation_energy_eV": {"HSE06": 0.37, "LAK": 0.58, "r²SCAN": 0.29, "PBEsol": 0.04}, "electron_barrier_of_the_clean_interface_eV": {"HSE06": 2.74, "LAK": 2.38, "r²SCAN": 2.26, "PBEsol": 1.93}, "shift_of_that_barrier_eV": {"HSE06": 0.05, "LAK": 0.04, "r²SCAN": 0.03, "PBEsol": 0.02}, "agreement_of_the_functionals": {"formation_energy": "within 0.05 eV of zero in some, with a spread of 0.54 eV, or 169% of its mean size", "shift_of_the_barrier": "within 0.02 eV of zero in some, with a spread of 0.03 eV"}, "relaxed_structure": {"r²SCAN": {"bonds_angstrom": {"N249": {"Pt78": 2.03, "Pt74": 2.04, "Pt77": 2.11, "Hf94": 2.36, "Hf89": 2.74}}, "broken_bonds_angstrom": {"Hf89–O111": 3.01}, "largest_move_of_a_host_atom_angstrom": {"within 5 Å": 0.4, "beyond": 0.16}, "near_atoms_angstrom": {"N249": [0.0, 0.0, 0.0], "Pt78": [1.44, 0.81, -1.19], "Pt74": [-1.35, 0.73, -1.34], "Pt77": [-0.08, -1.74, -1.19], "Hf94": [-0.94, 1.35, 1.69], "Hf89": [0.88, -2.27, 1.25], "O98": [1.11, 1.6, 2.3], "O107": [-0.48, -0.17, 3.01], "O84": [2.73, -1.68, 0.56], "O85": [-2.94, -1.13, 0.89], "O86": [-0.26, 3.24, 0.87], "Pt73": [-2.82, -1.66, -1.22], "Pt75": [0.16, 3.27, -1.21], "Pt65": [2.73, -1.69, -1.46], "O82": [-2.74, 2.36, 0.89], "O102": [1.88, -1.47, 2.9], "O97": [-0.61, -3.05, 2.37]}}}, "other_minima_without_the_electronic_search": {"r²SCAN": [{"eV_higher": 0.36, "bonded_to": "three Pt and one Hf"}, {"eV_higher": 0.9, "bonded_to": "three Pt and one Hf"}]}, "electrons": {"HSE06": {"oxide_edges_nearest_the_defect_in_the_clean_stack_eV": {"valence": -2.94, "conduction": 2.74}, "those_edges_as_the_layer_of_defects_shifts_them_eV": {"valence": -2.92, "conduction": 2.76}, "peaks_that_it_adds_in_that_gap": [{"eV": 0.79, "state": "empty", "states_on_the_near_atoms": 0.4, "mostly_on": ["N249"]}], "bader_electrons_gained_by_the_electrode": -0.88, "bader_charges": {"N249": -1.03, "Pt78": 0.16, "Pt74": 0.1, "Pt77": -0.11, "Hf94": 2.71, "Hf89": 2.65}, "their_changes_from_the_clean_stack": {"Pt78": 0.27, "Pt74": 0.42, "Pt77": 0.31, "Hf94": 0.07, "Hf89": 0.05}, "shift_of_the_oxide's_bands_eV_by_distance_from_that_interface": {"4 Å": 0.02, "8 Å": 0.03, "11 Å": 0.02, "14 Å": 0.01, "17 Å": 0.0}}, "LAK": {"oxide_edges_nearest_the_defect_in_the_clean_stack_eV": {"valence": -2.42, "conduction": 2.38}, "those_edges_as_the_layer_of_defects_shifts_them_eV": {"valence": -2.41, "conduction": 2.4}, "peaks_that_it_adds_in_that_gap": [{"eV": 0.56, "state": "empty", "states_on_the_near_atoms": 0.4, "mostly_on": ["N249"]}], "bader_electrons_gained_by_the_electrode": -0.94, "bader_charges": {"N249": -1.09, "Pt78": 0.18, "Pt74": 0.11, "Pt77": -0.12, "Hf94": 2.71, "Hf89": 2.64}, "their_changes_from_the_clean_stack": {"Pt78": 0.27, "Pt74": 0.42, "Pt77": 0.31, "Hf94": 0.07, "Hf89": 0.05}, "shift_of_the_oxide's_bands_eV_by_distance_from_that_interface": {"4 Å": 0.01, "8 Å": 0.02, "11 Å": 0.02, "14 Å": 0.01, "17 Å": 0.0}}, "r²SCAN": {"oxide_edges_nearest_the_defect_in_the_clean_stack_eV": {"valence": -2.32, "conduction": 2.26}, "those_edges_as_the_layer_of_defects_shifts_them_eV": {"valence": -2.32, "conduction": 2.27}, "peaks_that_it_adds_in_that_gap": [{"eV": 0.51, "state": "empty", "states_on_the_near_atoms": 0.4, "mostly_on": ["N249"]}], "bader_electrons_gained_by_the_electrode": -0.89, "bader_charges": {"N249": -1.04, "Pt78": 0.15, "Pt74": 0.09, "Pt77": -0.12, "Hf94": 2.66, "Hf89": 2.59}, "their_changes_from_the_clean_stack": {"Pt78": 0.25, "Pt74": 0.41, "Pt77": 0.3, "Hf94": 0.07, "Hf89": 0.05}, "spin_on_the_near_atoms_muB": 0.0, "shift_of_the_oxide's_bands_eV_by_distance_from_that_interface": {"4 Å": 0.01, "8 Å": 0.02, "11 Å": 0.01, "14 Å": 0.01, "17 Å": 0.0}}, "PBEsol": {"oxide_edges_nearest_the_defect_in_the_clean_stack_eV": {"valence": -2.05, "conduction": 1.93}, "those_edges_as_the_layer_of_defects_shifts_them_eV": {"valence": -2.04, "conduction": 1.93}, "peaks_that_it_adds_in_that_gap": [{"eV": 0.47, "state": "empty", "states_on_the_near_atoms": 0.4, "mostly_on": ["N249"]}], "bader_electrons_gained_by_the_electrode": -0.83, "bader_charges": {"N249": -0.97, "Pt78": 0.14, "Pt74": 0.08, "Pt77": -0.12, "Hf94": 2.54, "Hf89": 2.48}, "their_changes_from_the_clean_stack": {"Pt78": 0.24, "Pt74": 0.39, "Pt77": 0.28, "Hf94": 0.07, "Hf89": 0.05}, "spin_on_the_near_atoms_muB": 0.0, "shift_of_the_oxide's_bands_eV_by_distance_from_that_interface": {"4 Å": 0.01, "8 Å": 0.02, "11 Å": 0.01, "14 Å": 0.0, "17 Å": 0.0}}}, "run_times": ["survey of an interstitial's places with the learned potential PET-MAD (249 atoms): 146 s on 16 vCPUs (AMD EPYC).", "search of the defect's forms with the learned potential PET-MAD (249 atoms): 185 s on 16 vCPUs (Intel Xeon).", "relaxation with r²SCAN, 5 runs (248 to 249 atoms): 144 to 1,820 s each on 16 vCPUs (AMD EPYC, AMD EPYC 9755, Intel Xeon 6975P-C).", "single point with r²SCAN, 4 runs (248 to 249 atoms): 320 to 3,453 s each on 32 vCPUs (AMD EPYC, AMD EPYC 9755, Intel Xeon).", "relaxations with a learned potential, and not DFT (249 atoms): 14 s on one shared H100.", "single point with HSE06, 2 runs (248 atoms): 98 to 614 s each on one H200.", "single point with HSE06 (249 atoms): 2,202 s on 60 vCPUs (AMD EPYC).", "single point with LAK (248 atoms): 2,996 s on 32 vCPUs (AMD EPYC).", "single point with LAK, 2 runs (248 to 249 atoms): 590 to 2,007 s each on 16 vCPUs (AMD EPYC, Intel Xeon Platinum 8488C).", "single point with PBEsol, 2 runs (248 to 249 atoms): 451 to 1,611 s each on 32 vCPUs (AMD EPYC, AMD EPYC 9755)."]}